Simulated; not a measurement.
{"formula": "Ca2AcUO6", "space_group": "R3", "property": "relaxed structure and formation energy", "method": {"name": "r²SCAN+U (U = 1 eV on uranium)", "program": "dft", "known_error": "On oxides and halides of Ce and uranium in our tests, it missed measured formation enthalpies by 0.04 eV per atom on average."}, "notes": ["A learned potential took the relaxation's first steps, and DFT finished it. No distortion of lower symmetry was looked for, except any that an order of spins or orbitals brings, so the crystal may be unstable against one.", "The values with spin–orbit coupling rest on a further run, with no atom moved and the spins started along c. All the others leave it out.", "The hull is built from a list of measured and predicted phases of these elements, in the same method. Most of those were relaxed by a learned potential and then loosely by DFT, which in a few left the potential's cell as it was.", "The energies of the metals with a U, and of O₂, F₂ and Cl₂, each have a shift that is fitted to measured formation enthalpies.", "A label such as Ca1 counts that element's sites, in the structure's order.", "Our list of phases has no other structure of this formula, so none was compared.", "The moments on uranium are the spins alone, without the orbital moment, which opposes the spin and is usually as large or larger. The real moments on uranium, and their order, may be quite different, or they may vanish.", "Actinium and uranium have no stable isotopes, so this crystal is radioactive.", "The formation energy isn't corrected for spin–orbit coupling.", "In our tests on UO₂, CeO₂ and CeF₃, the gap in r²SCAN+U was about 1 to 3 eV too narrow (against the measured gaps in Chen and Kaltsoyannis, J. Phys. Chem. C 126, 11426, 2022; Lukens et al., Chemical Science, 2023; and Itoh et al., Journal of Luminescence, 2009).", "With spin–orbit coupling a gap in r²SCAN+U is usually too narrow, so it needn't be nearer the real one than the gap without.", "r²SCAN+U can choose the wrong magnetic order, or give one to a crystal that really has none."], "caution": "Some of these results are doubtful; see the notes after them.", "structure": {"cell": {"a": 5.98, "c": 15.482}, "sites": [["Ca", "3a", 0, 0, 0], ["Ca", "3a", 0, 0, 0.4908], ["Ac", "3a", 0, 0, 0.2191], ["U", "3a", 0, 0, 0.7041], ["O", "9b", 0.016, 0.7359, 0.6116], ["O", "9b", 0.0335, 0.3403, 0.7685]], "relaxed_in": "r²SCAN+U (U = 1 eV on uranium)", "before_relaxation": {"source": "a calculated one from the Alexandria database", "space_group": "R3", "cell": {"a": 6.01, "c": 15.629}, "sites": [["Ca", "3a", 0, 0, 0], ["Ca", "3a", 0, 0, 0.4909], ["Ac", "3a", 0, 0, 0.2181], ["U", "3a", 0, 0, 0.7044], ["O", "9b", 0.0107, 0.7322, 0.6132], ["O", "9b", 0.0349, 0.3383, 0.7698]]}}, "values": {"formation_energy_eV_per_atom": -3.529, "energy_above_hull_meV_per_atom": 43, "band_gap_eV": 2.69, "gap_is_direct": false, "least_direct_gap_eV": 2.71, "density_g_per_cm3": 6.66, "volume_Å3_per_atom": 15.98, "magnetic_order": "ferromagnetic", "kind_of_order_is_decided_in_this_method": false, "net_moment_μB_per_formula_unit": 1.0, "band_gap_with_spin_orbit_eV": 2.39, "dimensions_of_bonding": 3, "is_polar": true, "nearest_neighbours_Å": {"U–O": 2.17, "Ca–O": 2.3, "Ac–O": 2.44}, "neighbours": {"Ca1": "6 O (3 at 2.30 and 3 at 2.45 Å) [CaO₆ octahedron, angles 75 to 107°]", "Ca2": "6 O (3 at 2.34 and 3 at 2.48 Å) [CaO₆ octahedron, angles 69 to 107°]", "Ac": "6 O (3 at 2.44 and 3 at 2.61 Å) [AcO₆ octahedron, angles 77 to 107°]", "U": "6 O (3 at 2.17 and 3 at 2.18 Å) [UO₆ octahedron, angles 81 to 101°]", "O1": "1 U at 2.17 Å, 2 Ca at 2.30 and 2.48 Å and 1 Ac at 2.44 Å", "O2": "1 U at 2.18 Å, 2 Ca at 2.34 and 2.45 Å and 1 Ac at 2.61 Å"}, "shortest_distances_of_other_pairs_Å": {"Ca–U": 3.3, "Ca–Ac": 3.39}, "lowest_mixture_of_other_formulas": [{"formula": "Ac3UO7", "space_group": "Cmcm", "share_of_atoms": 0.367, "formation_energy_eV_per_atom": -3.789, "structure_is_from": "Alexandria"}, {"formula": "Ca2U2O7", "space_group": "P-1", "share_of_atoms": 0.367, "formation_energy_eV_per_atom": -3.559, "structure_is_by_analogy": true}, {"formula": "CaO", "space_group": "Fm-3m", "share_of_atoms": 0.267, "formation_energy_eV_per_atom": -3.293, "structure_is_from": "the Materials Project"}], "energy_above_that_mixture_meV_per_atom": 43}, "notes_on_the_results": {"notes": ["The lowest orders that were compared lie within 1 meV per magnetic atom of each other, so in this method the crystal would order only below about 10 K, if at all, unless other pairs of spins couple more strongly.", "Through its 6 O, Ca1 shares a face with 1 Ac, edges with 3 U, and corners with 6 Ca (Ca–O–Ca 124 to 134°) and 3 Ac. Through its 6 O, Ca2 shares a face with 1 U, edges with 3 Ac, and corners with 6 Ca (Ca–O–Ca 124 to 134°) and 3 U. Through its 6 O, Ac shares a face with 1 Ca, edges with 3 Ca, and corners with 3 Ca and 6 U. Through its 6 O, U shares a face with 1 Ca, edges with 3 Ca, and corners with 3 Ca and 6 Ac.", "The formation energy is relative to fcc Ca, fcc Ac, uranium's fitted energy and O₂'s fitted energy.", "The magnetic order is undecided, since the lowest states are too close to rank with confidence.", "Occupations of the f shells' natural orbitals, out of 1 for each spin, with U = 1 eV on uranium: U, majority 0.99, 0.22 × 3, 0.08 × 3 and minority 0.17, 0.16 × 2, 0.08 × 3, 0.01. These 5f orbitals are found without spin–orbit coupling, which would mix them, so the real states are combinations of them.", "The electrons with a U may settle in several states, and this is the lowest that a search found in this cell.", "The band gap is indirect, from the zone-boundary point k = (0.5, 0, 0.5) to a point near k = (0.31, −0.3, 0.35). Both edges of the gap belong to the majority spin. The least direct gap within one spin lies at a point near k = (0.32, −0.31, 0.29). Here k is in the reciprocal axes of the conventional cell."]}, "run_times": {"relaxation_and_ground_state": ["The learned potential PET-OMat, first guess at the structure, which DFT may not use (10 atoms): 7 s on 4 vCPUs (Intel Xeon).", "r²SCAN+U single point, 7 runs: from 7 s (10 atoms, 50 k-points, light settings) to 59 s (10 atoms, 4×4×4 k-mesh, spin-polarised) on 4 vCPUs (Intel Xeon), summing to 2.8 min.", "r²SCAN+U single point, 5 runs (spin-polarised): from 19 s (20 atoms, 32 k-points, light settings) to 73 s (20 atoms, 196 k-points) on 16 vCPUs (Intel Xeon), summing to 3.5 min.", "r²SCAN+U search for the lowest filling of the orbitals, 2 runs (10 atoms, 16 k-points, spin-polarised, light settings): 8 to 12 s each on 4 vCPUs (Intel Xeon).", "r²SCAN+U relaxation (10 atoms, 4×4×4 k-mesh, spin-polarised, 9 steps): 56 s on 16 vCPUs (Intel Xeon).", "r²SCAN+U single point with band energies, 3 runs (10 atoms, 392 k-points, spin-polarised): from 17 s (bands at 52 k-points) to 41 s (bands at 15 k-points) on 16 vCPUs, summing to 78 s.", "r²SCAN+U single point with band energies (10 atoms, 50 k-points, bands at 17 k-points, spin-polarised): 64 s on 4 vCPUs (Intel Xeon).", "r²SCAN+U+SOC single point with band energies, 2 runs (10 atoms, 50 k-points): 41 s (bands at 17 k-points) and 94 s (with a search for the band edges over many further k-points) on 16 vCPUs.", "Together these used 2.4 vCPU-hours."]}}